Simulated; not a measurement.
{"formula": "RuAuZn2", "space_group": "P4/mmm", "property": "magnetic ground state among collinear orders", "method": {"name": "r²SCAN", "program": "dft", "known_error": "On metals with no moment on V to Ni or in an f shell in our tests, it told rightly whether a magnet has a net moment or is an antiferromagnet in 4 of 7, gave moments to 7 of 18 that have no magnetic order, and made weak magnets' moments several times too large. Its competing phases and elements may have used any of our builds. Put on one zero, their energies agreed within 0.13 meV per atom in nine of ten, but about one magnetic run in fifty ended in another state."}, "notes": ["The moments are spins alone, and a site's is that within a sphere whose radius is about 0.4 of its atom's shortest bond.", "The values with spin–orbit coupling rest on a further run, with no atom moved and the spins started along c. All the others leave it out."], "caution": "Some of these results are doubtful; see the notes after them.", "structure": {"cell": {"a": 3.125, "c": 5.898}, "sites": [["Ru", "1a", 0, 0, 0], ["Au", "1b", 0, 0, 0.5], ["Zn", "2h", 0.5, 0.5, 0.2291]], "relaxed_in": "r²SCAN", "starting_structure": "a calculated one from the Alexandria database"}, "values": {"magnetic_order": "ferromagnetic", "kind_of_order_is_decided_in_this_method": false, "net_moment_μB_per_formula_unit": 0.26, "magnetisation_T": 0.053, "site_moments_μB": {"Ru": 0.25}, "spin_polarisation_at_fermi_level_percent": -24, "with_spin_orbit": {"sizes_of_spin_moments_μB": {"Ru": 0.27}, "net_spin_moment_μB_per_formula_unit": 0.29}, "without_it_on_the_same_k_points": {"sizes_of_spin_moments_μB": {"Ru": 0.29}, "net_spin_moment_μB_per_formula_unit": 0.31}, "list_of_orders": [{"order": "parallel spins", "energy_meV_per_magnetic_atom": 0}, {"order": "no moments", "energy_meV_per_magnetic_atom": 0.2}]}, "ground_state": {"method": "r²SCAN", "program": "dft", "energy_above_hull_meV_per_atom": 67}, "notes_on_the_results": {"notes": ["By their coarse meshes of k-points, the list's energies can be several meV off.", "The polarisation is averaged over about 0.1 eV, and is negative since it favours the minority spin.", "Another structure of this formula, one from Alexandria in space group P4/mmm too but with its atoms arranged differently, lies 61 meV per atom below the crystal.", "The magnetic order is undecided, since the lowest states are too close to rank with confidence. The values are for one of them. DFT often gives a metal weak moments that the real one lacks, so this one's may not be real.", "This is the lowest state found from eight collinear starts. The list's distances and energies, per Ru, are from rougher runs with fewer k-points, on the structure relaxed from parallel spins. With the two compared states relaxed and with the full k-points, the best other state lies 1.5 meV per Ru higher."]}}